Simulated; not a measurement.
{"formula": "CsRaNbS4", "space_group": "P2_1/m", "property": "relaxed structure and formation energy", "method": {"name": "r²SCAN+rVV10", "program": "dft", "known_error": "On compounds with a large volume per atom in our tests, it missed measured formation enthalpies by 0.06 eV per atom and volumes by 1.7% on average."}, "notes": ["A learned potential took the relaxation's first steps, and DFT finished it. No distortion of lower symmetry was looked for, except any that an order of spins or orbitals brings, so the crystal may be unstable against one.", "The values with spin–orbit coupling rest on a further run, with no atom moved. All the others leave it out.", "The hull is built from a list of measured and predicted phases of these elements, in the same method. Most of those were relaxed by a learned potential and then loosely by DFT, which in a few left the potential's cell as it was.", "In our tests the cohesive energies of 22 transition metals missed by 0.4 eV per atom on average, and a compound carries its elements' errors in proportion.", "A label such as S1 counts that element's sites, in the structure's order.", "The formation energy is relative to bcc Cs, bcc Ra, bcc Nb and orthorhombic S₈.", "Our list of phases has no other structure of this formula, so none was compared.", "Nearly all the compounds of Ra from which the hull is built are copies of like elements' compounds, so a missing competing phase is likelier than usual.", "Radium has no stable isotope, so this crystal is radioactive.", "The gap in r²SCAN+rVV10 is typically 20 to 30% too narrow, by our tests."], "structure": {"cell": {"a": 6.899, "b": 7.079, "c": 9.893, "beta": 110.14}, "sites": [["Cs", "2e", 0.1534, 0.25, 0.4097], ["Ra", "2e", 0.284, 0.25, 0.9722], ["Nb", "2e", 0.6722, 0.25, 0.7872], ["S", "2e", 0.8426, 0.25, 0.0324], ["S", "2e", 0.9006, 0.25, 0.6688], ["S", "4f", 0.5369, 0.0061, 0.2637]], "relaxed_in": "r²SCAN+rVV10", "before_relaxation": {"source": "a guess, made by putting other elements into another crystal's structure, with its cell estimated from like compounds, by learned potentials and a fit to DFT's volumes", "space_group": "P2_1/m", "cell": {"a": 7.357, "b": 7.072, "c": 9.653, "beta": 107.13}, "sites": [["Cs", "2e", 0.2121, 0.25, 0.434], ["Ra", "2e", 0.2646, 0.25, 0.9515], ["Nb", "2e", 0.6992, 0.25, 0.8023], ["S", "2e", 0.8659, 0.25, 0.0444], ["S", "2e", 0.8984, 0.25, 0.6616], ["S", "4f", 0.4984, 0.0034, 0.2407]]}}, "values": {"formation_energy_eV_per_atom": -1.677, "energy_above_hull_meV_per_atom": 0, "cohesive_energy_eV_per_atom": 4.75, "band_gap_eV": 2.61, "gap_is_direct": false, "least_direct_gap_eV": 2.72, "density_g_per_cm3": 4.25, "volume_Å3_per_atom": 32.4, "magnetic_order": "none", "formation_energy_with_spin_orbit_eV_per_atom": -1.676, "band_gap_with_spin_orbit_eV": 2.61, "least_direct_gap_with_spin_orbit_eV": 2.71, "dimensions_of_bonding": 3, "is_polar": false, "nearest_neighbours_Å": {"Nb–S": 2.26, "Ra–S": 3.25, "Cs–S": 3.56}, "neighbours": {"Cs": "10 S (8 at 3.56 to 3.83 and 2 at 4.35 Å) and 1 Nb at 4.19 Å [1 more S at 4.90 Å]", "Ra": "9 S at 3.25 to 3.69 Å", "Nb": "4 S (3 at 2.26 and 1 at 2.30 Å) [NbS₄ tetrahedron, angles 106 to 113°]", "S1": "1 Nb at 2.30 Å, 4 Ra (1 at 3.30, 2 at 3.64 and 1 at 3.69 Å) and 1 Cs at 3.61 Å", "S2": "1 Nb at 2.26 Å, 1 Ra at 3.25 Å and 3 Cs (1 at 3.56 and 2 at 3.62 Å)", "S3": "1 Nb at 2.26 Å, 2 Ra at 3.30 and 3.50 Å and 3 Cs (1 at 3.68, 1 at 3.83 and 1 at 4.35 Å)"}, "shortest_distances_of_other_pairs_Å": {"Ra–Nb": 3.73}, "lowest_mixture_of_other_formulas": [{"formula": "Cs3NbS4", "space_group": "Pnma", "share_of_atoms": 0.381, "formation_energy_eV_per_atom": -1.522, "structure_is_from": "Alexandria"}, {"formula": "Ra8Nb7S24", "space_group": "P2_1/c", "share_of_atoms": 0.323, "formation_energy_eV_per_atom": -1.736, "structure_is_by_analogy": true}, {"formula": "Ra11Nb6S28", "space_group": "P1", "share_of_atoms": 0.28, "formation_energy_eV_per_atom": -1.739, "structure_is_by_analogy": true}, {"formula": "RaS", "space_group": "Fm-3m", "share_of_atoms": 0.017, "formation_energy_eV_per_atom": -2.289, "structure_is_by_analogy": true}], "energy_above_that_mixture_meV_per_atom": -12}, "notes_on_the_results": {"notes": ["Through its 9 S, Ra shares faces with 2 Ra and 1 Nb, edges with 2 Ra and 3 Nb, and corners with 4 Ra. Through its 4 S, Nb shares a face with 1 Ra, and edges with 3 Ra. That count leaves out Cs.", "No moments survive from a start with parallel spins.", "The band gap is indirect, from the zone-boundary point k = (0.5, 0, −0.5) to Γ. The least direct gap lies at a point near k = (0.3, 0, −0.25). Here k is in the reciprocal axes of the conventional cell."]}, "run_times": {"relaxation_and_ground_state": ["The learned potential PET-MAD, first guess at the structure, which DFT may not use (14 atoms): 8 s on 4 vCPUs (AMD EPYC).", "r²SCAN+rVV10 single point, 2 runs (14 atoms): 39 s (18 k-points) and 1.9 min (24 k-points, spin-polarised) on 4 vCPUs (Intel Xeon).", "r²SCAN+rVV10 single point (14 atoms, 90 k-points): 18 s on 16 vCPUs (Intel Xeon).", "r²SCAN+rVV10 relaxation, 2 runs (14 atoms, 24 k-points): 11 s (2 steps) and 2.1 min (12 steps) on 16 vCPUs.", "r²SCAN+rVV10 single point with band energies, 2 runs (14 atoms, 24 k-points): 12 s (bands at 76 k-points) and 29 s (bands at 42 k-points) on 16 vCPUs.", "r²SCAN+rVV10+SOC single point with band energies (14 atoms, 18 k-points, bands at 16 k-points): 92 s on 16 vCPUs (Intel Xeon).", "Together these used 88 vCPU-minutes."]}}